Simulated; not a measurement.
{"formula": "BaAgAs", "space_group": "P6_3/mmc", "property": "lattice thermal conductivity", "of": {"temperature_K": 600}, "method": {"name": "the phonons' Boltzmann equation with three-phonon, four-phonon and isotope scattering, and wave-like tunnelling between branches, on forces from r²SCAN+rVV10", "program": "The DFT code, phono3py 4.13 and FourPhonon 1.3, with our own scripts for the force constants", "known_error": "In our tests near 300 K, some in PBEsol, crystals that were too anharmonic for this method or had imaginary modes came out at 0.3 to 4 times the measured value."}, "notes": ["Wavevectors q are in the reciprocal axes of the conventional cell."], "caution": "Some of these results are doubtful; see the notes after them.", "values": {"conductivity_W_per_m_K": null}, "structure": {"cell": {"a": 4.607, "c": 8.91}, "sites": [["Ba", "2a", 0, 0, 0], ["Ag", "2c", "1/3", "2/3", 0.25], ["As", "2d", "1/3", "2/3", 0.75]], "relaxed_in": "r²SCAN+rVV10", "starting_structure": "a measured one from the Crystallography Open Database"}, "ground_state": {"method": "r²SCAN+rVV10", "program": "dft", "energy_above_hull_meV_per_atom": 0, "magnetic_order": "none"}, "notes_on_the_results": {"notes": ["The conductivity isn't settled, since in displacements as large as thermal motion's at 600 K the cubic forces are 30.1% of the harmonic ones, and we trust force constants of the lattice at rest only up to 30%. Its phonons' widths are on average 4.5% of their frequencies. The fitted force constants give no imaginary phonon.", "The solution itself came to 1.57 W/(m K), as a mean over directions. That and the figures below may be far off, and count as no values. In our tests, crystals that were too anharmonic mostly came out at 0.4 to 0.9 times their measured conductivities, but CuI at 4 times. The force constants were fitted to the forces in 92 randomly displaced supercells, with Born charges found by perturbation theory with r²SCAN.", "By direction, the solution came to 1.69 W/(m K) in the plane of a and b, and 1.35 along c.", "The heat capacity is 1.51 MJ/(m³ K). In displacements as large as classical thermal motion's, the cubic forces are 30% of the harmonic ones. The strongest bonds set that figure, which says little of a loosely held atom. Over all the modes, most of which carry little heat, the phonons' widths are on average 4.5% of their frequencies. Four-phonon collisions make 19% of the scattering of those that carry the heat.", "Half of the heat is carried by phonons below 48 cm⁻¹, and nine tenths below 85, in a spectrum that reaches 195 and whose widest gap runs from 148 to 160. Half is carried by free paths of over 13 nm, in modes that hold 1.8% of the heat capacity. Half is carried by phonons that are faster than 2.0 km/s, and half by those that live longer than 6.4 ps. These medians follow whichever modes still carry the heat, so more scattering can raise them.", "By frequency, 10% of the heat is carried below 20 cm⁻¹, and from there, in steps of 10 cm⁻¹, the shares are 16, 11, 16, 16, 13, 6, 4 and 3%, with 5% above 100. By branch, counted from the lowest at each wavevector, the first 6 carry 20, 19, 30, 6, 9 and 3%, and the other 12 together 13%.", "These are the 8 modes with the largest shares of the heat on this mesh of 2,025 wavevectors, each with its number of equivalent wavevectors, its frequency, speed and lifetime, and their joint share: branch 3 at q = (1/15, 0, 0), ×6, 23 cm⁻¹, 4.2 km/s, 25 ps, 4.3%; branch 3 at q = (1/15, 0, 1/9), ×12, 27 cm⁻¹, 3.9 km/s, 13 ps, 3.1%; branch 3 at q = (0, 0, 1/9), ×2, 14 cm⁻¹, 3.2 km/s, 95 ps, 2.5%; branch 1 at q = (1/15, 0, 1/9), ×12, 15 cm⁻¹, 2.0 km/s, 34 ps, 2.3%; branch 3 at q = (1/15, 1/15, 1/9), ×12, 42 cm⁻¹, 3.8 km/s, 10.0 ps, 1.9%; branch 2 at q = (1/15, 0, 1/9), ×12, 16 cm⁻¹, 2.2 km/s, 21 ps, 1.7%; branch 2 at q = (1/15, 0, 0), ×6, 13 cm⁻¹, 2.3 km/s, 30 ps, 1.6%; branch 3 at q = (2/15, 0, 1/9), ×12, 48 cm⁻¹, 3.8 km/s, 9.1 ps, 1.6%. The modes nearest Γ also stand for the longer waves that the mesh misses, so their shares, and those of the lowest frequencies, depend on the mesh. The four-phonon rates are sampled at random, so the lifetime and share of a mode that is scattered mostly that way can be far off.", "It would be 25% higher without four-phonon scattering, the same with one isotope of each element, and the same by relaxation times, which treat every collision as resisting the flow. Tunnelling between modes gives 7% of it, or 0.11 W/(m K), which is left out of the shares of the heat above. Our own correction for the longest sound waves, which phono3py's mesh samples poorly, gives 7% of the conductivity. In grains of 100 nm, whose walls scatter every phonon, it is 1.29 W/(m K), or 82% as much. Of the heat in those grains, tunnelling aside, half is carried below 52 cm⁻¹ and nine tenths below 88, and the lowest three branches carry 64%. With the bulk crystal's tunnelling, the conductivity within such a grain is 1.40 W/(m K) along a, 1.40 along b and 1.07 along c. Tunnelling isn't calculated again for the mean values without four-phonon scattering, with one isotope of each element and in grains, but is held at 0.11 W/(m K).", "By the fitted force constants, the lowest optical mode at Γ is 67 cm⁻¹, moving the atoms mostly perpendicular to c, with 69% of its kinetic energy on Ag and 31% on As; and the lowest mode of the waves that double the cell, at A, is 38 cm⁻¹, moving the atoms mostly perpendicular to c, with 43% of its kinetic energy on Ba, 36% on Ag and 21% on As. Under 40 cm⁻¹ the fit can be off by tens of cm⁻¹, and can hide a weak instability.", "At 600 K its phonons are strongly damped. Heat then also shifts their frequencies, which is left out, and can change the value by a third or more.", "A separate calculation of its harmonic spectrum, by frozen waves, found no imaginary mode at its own wavevectors.", "The remaining notes are on the crystal's structure and ground state.", "In r²SCAN+rVV10, a gap as narrow as this crystal's is often half the real one, or less."]}, "run_times": {"this_property": ["Drawing of randomly displaced supercells: 1 s on 4 vCPUs (AMD EPYC).", "r²SCAN+rVV10 single point, 96 runs: from 11 s (18 atoms, 36 k-points) to 69 s (30 atoms, 36 k-points) on 16 vCPUs, summing to 38 min.", "r²SCAN DFPT permittivity and Born charges with their ground state (6 atoms, 320 k-points, further k-points of its own for the field's response): 48 s on 16 vCPUs (AMD EPYC).", "phono3py and FourPhonon, phonon Boltzmann transport with three-phonon scattering and randomly sampled four-phonon processes, after a fit of force constants to given forces (6 atoms, 2,025 three-phonon q-points): 2.4 min on 16 vCPUs (AMD EPYC).", "Together these used 11 vCPU-hours."]}}